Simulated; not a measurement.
{"material": "HfO2, as a (001) film at -2% biaxial strain", "wanted": "its permittivity, stiffness and piezoelectric constants", "series": ["Fluorite oxides, in a cell of 32 formula units, as a (001) film at -2% strain: the host changes", "HfO2, in a cell of 32 formula units, as a (001) film: the strain changes", "HfO2, in a cell of 32 formula units, as a film at -2% strain: the film's plane changes"], "method": "Plane-wave PAW DFT in our DFT code, at 0 K, in a neutral periodic cell of 32 formula units, Hf32O64, with a smooth cutoff centred at 570 eV (510 in HSE06). Structures were searched with the learned potential PET-MAD, and relaxed on the forces of r²SCAN+rVV10. The film is a bulk cell with no surfaces, whose plane is held at this strain from the same composition's stress-free polar phase (positive is tensile). It can stretch and shear out of that plane. The other phases are clamped to that plane, each in the lowest of the orientations that fit it best. One that wasn't found may last in an orientation that fits less well. Values in r²SCAN, PBEsol and LDA are each relaxed again in that functional, on its own lattice. Gaps are between the last filled and the first empty level on four k-points that include Γ, after a search for lower electronic states, and HSE06's are on the r²SCAN+rVV10 structures. Optical permittivities and Born charges are by perturbation theory, on k-points that our DFT code refines. The ions' harmonic response, the stiffness and the Berry phases are by finite differences on the k-point (¼, ¼, ¼).", "definitions": "Permittivities are relative and at fixed strain, stiffnesses are at fixed field, and piezoelectric constants are the proper ones. All are those of one domain, with no part from moving walls, hopping defects or a change of phase. Axes 1, 2 and 3 are x, y and z, which lie along or near each cell's a, b and c. In the polar phase a is the long axis, and c points along the polarisation as counted from the fluorite structure. The tetragonal phase has a cell like the fluorite's, and its fourfold axis is that of its largest shift, which is usually a. d33f is along the normal of the film, with the plane across it clamped. A mean is a third of the trace. Stiffnesses are the slopes of the stress in the strained state, and C13 is that of σ3. The effective polar frequency is that at which one vibration with all the Born charges' strength would give the ions' part of the permittivity. The shifts are means along axis 3, for a field or a strain along it, and linearity is tested only there. Coordinations are Hoppe's effective ones.", "known_errors": ["Mean errors of r²SCAN+rVV10 against measurements at room temperature, with marks that were set beforehand: monoclinic and polar fluorites' static permittivity, 17% on 4 values (mark 25%); bulk yttria-stabilised zirconia's static permittivity, 21% on 4 values (mark 20%) and 44% on 1 change with doping, which misses; doped tetragonal and cubic films' static permittivity, 41% on 6 values (mark 25%), which misses; yttria-stabilised zirconia's optical permittivity, 9% on 1 value (mark 10%).", "For HfO2 and its alloys alone, the sizes were off by these amounts: static permittivity −31 to +145% (8 values).", "For ZrO2 and its alloys alone, the sizes were off by these amounts: static permittivity −11 to +27% (6 values); optical permittivity +9% (1 value).", "Laboratories differ by up to about half on these permittivities. Stiffnesses, piezoelectric constants, strained films and uncompensated vacancies weren't checked against measurements.", "Against denser k-meshes, in one or two doped cells, the semilocal permittivities, stiffnesses and e33 moved by 0.2% at most, and the shears' e by under 2%, but the one k-point splits tetragonal HfO2's two equal principal values by up to 6%.", "In 16 polar cells VASP, along our DFT code's patterns of shifts, differed on average by 2.9% in the ions' part of ε33, 3.7% in e33 and 0.6% in C33.", "In 3 doped hafnias, the standard deviation between two or three quasi-random arrangements was 0 to 2% in the monoclinic phase's mean static permittivity, 1 to 5% in the polar one's, 18 to 39% in the tetragonal one's and 7 to 43% in e33.", "In 5 doped zirconias, the standard deviation between two or three quasi-random arrangements was 0 to 1% in the monoclinic phase's mean static permittivity, 1 to 10% in the polar one's, 2 to 7% in the tetragonal one's and 3 to 32% in e33."], "doubts": ["Some of these results are doubtful; see the notes after them."], "phases": {"polar orthorhombic (Pca2₁)": {"mean_static_permittivity": {"r²SCAN+rVV10": 19.5, "r²SCAN": 20.0, "PBEsol": 20.7, "LDA": 19.8}, "static_permittivity_normal_to_the_film": {"r²SCAN+rVV10": 20.4, "r²SCAN": 20.9, "PBEsol": 21.3, "LDA": 20.2}, "static_permittivity_11_22_33": {"r²SCAN+rVV10": [17.4, 20.7, 20.4], "r²SCAN": [17.9, 21.2, 20.9], "PBEsol": [18.5, 22.4, 21.3], "LDA": [17.8, 21.5, 20.2]}, "mean_optical_permittivity": {"r²SCAN+rVV10": 4.75, "r²SCAN": 4.72, "PBEsol": 5.15, "LDA": 5.17}, "e33_C_per_m2": {"r²SCAN+rVV10": -0.82, "r²SCAN": -0.65, "PBEsol": -0.75, "LDA": -0.92}, "e31_C_per_m2": {"r²SCAN+rVV10": -0.92, "r²SCAN": -1.03, "PBEsol": -0.89, "LDA": -0.77}, "e32_C_per_m2": {"r²SCAN+rVV10": -1.48, "r²SCAN": -1.45, "PBEsol": -1.43, "LDA": -1.42}, "e15_C_per_m2": {"r²SCAN+rVV10": -0.04, "r²SCAN": -0.07, "PBEsol": -0.03, "LDA": 0.01}, "e24_C_per_m2": {"r²SCAN+rVV10": 0.77, "r²SCAN": 0.78, "PBEsol": 0.82, "LDA": 0.85}, "d33f_pm_per_V": {"r²SCAN+rVV10": -1.87, "r²SCAN": -1.47, "PBEsol": -1.77, "LDA": -2.09}, "C11_C22_C33_GPa": {"r²SCAN+rVV10": [487, 430, 442], "r²SCAN": [474, 431, 444], "PBEsol": [464, 410, 424], "LDA": [496, 428, 441]}, "C23_C13_C12_GPa": {"r²SCAN+rVV10": [157, 149, 211], "r²SCAN": [156, 143, 202], "PBEsol": [153, 147, 203], "LDA": [162, 162, 222]}, "C44_C55_C66_GPa": {"r²SCAN+rVV10": [104, 113, 162], "r²SCAN": [102, 108, 158], "PBEsol": [95, 105, 152], "LDA": [100, 113, 162]}, "gap_eV": {"r²SCAN+rVV10": 4.96, "r²SCAN": 4.97, "PBEsol": 4.35, "LDA": 4.32, "HSE06": 6.13}, "lattice_constants_A": {"r²SCAN+rVV10": [5.126, 4.918, 5.11], "r²SCAN": [5.142, 4.929, 5.125], "PBEsol": [5.124, 4.917, 5.111], "LDA": [5.079, 4.878, 5.07]}, "what_explains_them_in_r²SCAN+rVV10": {"volume_per_cation_site_A3": 32.21, "density_g_per_cm3": 10.852, "by_element": {"Hf": {"coordination": 6.8, "bond_A": 2.115, "bader_charge_e": 2.73, "mean_born_charge_e": 5.21, "shift_against_O_pm_per_MV_per_cm": 0.62, "shift_against_O_pm_per_percent_of_strain": -0.76}, "O": {"coordination": 3.4, "bond_A": 2.113, "bader_charge_e": -1.36, "mean_born_charge_e": -2.61}}, "mean_stress_in_the_plane_GPa": -10.7, "anions'_mean_polar_shift_A": 0.3, "effective_polar_frequency_per_cm": 331, "ions'_part_of_the_permittivity_33": {"linear": 15.8, "between fields of ±1 MV/cm": 15.7}, "with_the_ions_clamped": {"e33_C_per_m2": 0.67, "C33_GPa": 472}, "ions'_part_of_e33_C_per_m2": {"linear": -1.49, "between strains of ±0.5%": -1.49}}}, "tetragonal (P4₂/nmc)": {"orientation": "It has its fourfold axis along the film's normal.", "mean_static_permittivity": {"r²SCAN+rVV10": 74.1, "r²SCAN": 110.6, "PBEsol": 79.5, "LDA": 53.3}, "static_permittivity_normal_to_the_film": {"r²SCAN+rVV10": 16.5, "r²SCAN": 16.4, "PBEsol": 17.6, "LDA": 17.8}, "static_permittivity's_principal_values": {"r²SCAN+rVV10": [16.5, 82.2, 123.6], "r²SCAN": [16.4, 116.6, 198.8], "PBEsol": [17.6, 85.0, 136.0], "LDA": [17.8, 59.0, 83.2]}, "mean_optical_permittivity": {"r²SCAN+rVV10": 4.77, "r²SCAN": 4.74, "PBEsol": 5.19, "LDA": 5.23}, "gap_eV": {"r²SCAN+rVV10": 5.06, "r²SCAN": 5.1, "PBEsol": 4.42, "LDA": 4.36, "HSE06": 6.22}, "lattice_constants_A": {"r²SCAN+rVV10": [5.126, 4.918, 5.197], "r²SCAN": [5.142, 4.929, 5.221], "PBEsol": [5.124, 4.917, 5.188], "LDA": [5.079, 4.878, 5.122]}, "share_of_Hf_and_Zr_with_eight_bonds_of_those_that_vacancies_allow": {"r²SCAN+rVV10": 1.0, "r²SCAN": 1.0, "PBEsol": 1.0, "LDA": 1.0}, "what_explains_them_in_r²SCAN+rVV10": {"volume_per_cation_site_A3": 32.76, "density_g_per_cm3": 10.669, "by_element": {"Hf": {"coordination": 6.6, "bond_A": 2.132, "bader_charge_e": 2.74, "mean_born_charge_e": 5.27, "shift_against_O_pm_per_MV_per_cm": 0.45}, "O": {"coordination": 3.3, "bond_A": 2.132, "bader_charge_e": -1.37, "mean_born_charge_e": -2.64}}, "mean_stress_in_the_plane_GPa": -3.0, "anions'_mean_tetragonal_shift_along_a_b_c_A": [0.0, 0.0, 0.27], "effective_polar_frequency_per_cm": 152, "ions'_part_of_the_permittivity_33": {"linear": 12.0, "between fields of ±1 MV/cm": 12.0}}}, "monoclinic (P2₁/c)": {"orientation": "It has its long axis (when stress-free) along the film's normal and its twofold axis in the film's plane.", "mean_static_permittivity": {"r²SCAN+rVV10": 16.5, "r²SCAN": 16.8, "PBEsol": 17.4, "LDA": 16.7}, "static_permittivity_normal_to_the_film": {"r²SCAN+rVV10": 14.3, "r²SCAN": 14.5, "PBEsol": 14.9, "LDA": 14.2}, "static_permittivity's_principal_values": {"r²SCAN+rVV10": [13.8, 17.4, 18.4], "r²SCAN": [14.1, 17.8, 18.6], "PBEsol": [14.5, 18.2, 19.4], "LDA": [13.9, 17.5, 18.7]}, "mean_optical_permittivity": {"r²SCAN+rVV10": 4.62, "r²SCAN": 4.58, "PBEsol": 4.99, "LDA": 5.03}, "gap_eV": {"r²SCAN+rVV10": 4.66, "r²SCAN": 4.64, "PBEsol": 3.99, "LDA": 3.95, "HSE06": 5.79}, "lattice_constants_A": {"r²SCAN+rVV10": [5.126, 4.918, 5.33], "r²SCAN": [5.142, 4.929, 5.362], "PBEsol": [5.124, 4.917, 5.345], "LDA": [5.079, 4.878, 5.292]}, "what_explains_them_in_r²SCAN+rVV10": {"angles_deg": [81.9, 90.0, 90.0], "volume_per_cation_site_A3": 33.27, "density_g_per_cm3": 10.507, "by_element": {"Hf": {"coordination": 6.7, "bond_A": 2.108, "bader_charge_e": 2.71, "mean_born_charge_e": 5.15, "shift_against_O_pm_per_MV_per_cm": 0.38}, "O": {"coordination": 3.4, "bond_A": 2.107, "bader_charge_e": -1.36, "mean_born_charge_e": -2.58}}, "mean_stress_in_the_plane_GPa": -10.1, "effective_polar_frequency_per_cm": 365, "ions'_part_of_the_permittivity_33": {"linear": 9.8, "between fields of ±1 MV/cm": 9.8}}}}, "changes": {"from": "HfO2, as a (001) film at 0% biaxial strain", "the polar phase's static permittivity normal to the film": {"r²SCAN+rVV10": -0.9, "r²SCAN": -1.1, "PBEsol": -0.9, "LDA": -0.7, "methods_agree_on_the_sign": "yes"}, "the polar phase's e33, in C/m²": {"r²SCAN+rVV10": 0.58, "r²SCAN": 0.63, "PBEsol": 0.59, "LDA": 0.55, "methods_agree_on_the_sign": "yes"}, "the polar phase's d33 with its plane clamped, in pm/V": {"r²SCAN+rVV10": 1.55, "r²SCAN": 1.64, "PBEsol": 1.65, "LDA": 1.55, "methods_agree_on_the_sign": "yes"}, "the monoclinic phase's static permittivity normal to the film, with its long axis (when stress-free) along the film's normal and its twofold axis in the film's plane": {"r²SCAN+rVV10": -0.2, "r²SCAN": -0.4, "PBEsol": -0.3, "LDA": -0.3, "methods_agree_on_the_sign": "too close to tell"}}, "r²SCAN+rVV10_structure_of_the_polar_phase": {"cell_A": [[10.253, 0.0, 0.0], [0.0, 9.836, 0.0], [0.0, -0.002, 10.22]], "fractional_positions": {"Hf": "0.9833 0.9903 0.9999; 0.9833 0.9903 0.4999; 0.0167 0.7597 0.7499; 0.0167 0.7597 0.2499; 0.9833 0.4903 0.9999; 0.9833 0.4903 0.4999; 0.0167 0.2597 0.7499; 0.0167 0.2597 0.2499; 0.7668 0.9903 0.7499; 0.7668 0.9903 0.2499; 0.7332 0.7597 0.9999; 0.7332 0.7597 0.4999; 0.7668 0.4903 0.7499; 0.7668 0.4903 0.2499; 0.7332 0.2597 0.9999; 0.7332 0.2597 0.4999; 0.4833 0.9903 0.9999; 0.4833 0.9903 0.4999; 0.5167 0.7597 0.7499; 0.5167 0.7597 0.2499; 0.4833 0.4903 0.9999; 0.4833 0.4903 0.4999; 0.5167 0.2597 0.7499; 0.5167 0.2597 0.2499; 0.2668 0.9903 0.7499; 0.2668 0.9903 0.2499; 0.2332 0.7597 0.9999; 0.2332 0.7597 0.4999; 0.2668 0.4903 0.7499; 0.2668 0.4903 0.2499; 0.2332 0.2597 0.9999; 0.2332 0.2597 0.4999", "O": "0.8698 0.8522 0.8749; 0.8802 0.8522 0.6249; 0.8698 0.8522 0.3749; 0.8802 0.8522 0.1249; 0.9361 0.5867 0.8163; 0.8140 0.5868 0.5662; 0.9361 0.5867 0.3163; 0.8140 0.5868 0.0662; 0.8698 0.3522 0.8749; 0.8802 0.3522 0.6249; 0.8698 0.3522 0.3749; 0.8802 0.3522 0.1249; 0.9361 0.0867 0.8163; 0.8140 0.0868 0.5662; 0.9361 0.0867 0.3163; 0.8140 0.0868 0.0662; 0.6198 0.8978 0.8749; 0.6302 0.8978 0.6249; 0.6198 0.8978 0.3749; 0.6302 0.8978 0.1249; 0.6860 0.6633 0.8161; 0.5640 0.6633 0.5662; 0.6860 0.6633 0.3161; 0.5640 0.6633 0.0662; 0.6198 0.3978 0.8749; 0.6302 0.3978 0.6249; 0.6198 0.3978 0.3749; 0.6302 0.3978 0.1249; 0.6860 0.1633 0.8161; 0.5640 0.1633 0.5662; 0.6860 0.1633 0.3161; 0.5640 0.1633 0.0662; 0.3698 0.8522 0.8749; 0.3802 0.8522 0.6249; 0.3698 0.8522 0.3749; 0.3802 0.8522 0.1249; 0.4361 0.5867 0.8163; 0.3140 0.5868 0.5662; 0.4361 0.5867 0.3163; 0.3140 0.5868 0.0662; 0.3698 0.3522 0.8749; 0.3802 0.3522 0.6249; 0.3698 0.3522 0.3749; 0.3802 0.3522 0.1249; 0.4361 0.0867 0.8163; 0.3140 0.0868 0.5662; 0.4361 0.0867 0.3163; 0.3140 0.0868 0.0662; 0.1198 0.8978 0.8749; 0.1302 0.8978 0.6249; 0.1198 0.8978 0.3749; 0.1302 0.8978 0.1249; 0.1860 0.6633 0.8161; 0.0640 0.6633 0.5662; 0.1860 0.6633 0.3161; 0.0640 0.6633 0.0662; 0.1198 0.3978 0.8749; 0.1302 0.3978 0.6249; 0.1198 0.3978 0.3749; 0.1302 0.3978 0.1249; 0.1860 0.1633 0.8161; 0.0640 0.1633 0.5662; 0.1860 0.1633 0.3161; 0.0640 0.1633 0.0662"}}, "notes_on_the_results": {"doubts": ["The methods disagree widely on the tetragonal phase's mean static permittivity: from 53.3 to 110.6."]}, "run_times": ["one phase's search with PET-MAD, and its r²SCAN+rVV10 relaxations in our DFT code, 3 runs (96 atoms): 83 to 106 s each on 4 vCPUs (AMD EPYC).", "one phase's r²SCAN+rVV10 relaxations in our DFT code as a clamped film, with starts and steps from PET-MAD, 3 runs (96 atoms): 90 to 280 s each on 4 vCPUs (AMD EPYC).", "r²SCAN+rVV10 relaxations and responses to fields and strains, for 3 phases, in our DFT code (96 atoms): 6,902 s on 8 vCPUs (AMD EPYC).", "the phases relaxed again in r²SCAN, in our DFT code, with steps from PET-MAD (96 atoms): 250 s on 4 vCPUs (AMD EPYC).", "r²SCAN relaxations and responses to fields and strains, for 3 phases, in our DFT code (96 atoms): 4,000 s on 8 vCPUs (AMD EPYC).", "the phases relaxed again in PBEsol, in our DFT code, with steps from PET-MAD (96 atoms): 176 s on 4 vCPUs (AMD EPYC).", "PBEsol relaxations and responses to fields and strains, for 3 phases, in our DFT code (96 atoms): 3,040 s on 8 vCPUs (AMD EPYC).", "the phases relaxed again in LDA, in our DFT code, with steps from PET-MAD (96 atoms): 206 s on 4 vCPUs (AMD EPYC).", "LDA relaxations and responses to fields and strains, for 3 phases, in our DFT code (96 atoms): 2,655 s on 8 vCPUs (AMD EPYC).", "HSE06 single points in our DFT code, with a search for lower electronic states (96 atoms): 30 s on one H100."]}